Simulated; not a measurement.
{"formula": "YBiCu2O2Se2", "space_group": "P4mm", "property": "band gap", "method": {"name": "HSE06, without phonons or spin–orbit coupling, but for the values that name the coupling", "program": "dft", "known_error": "In our tests on 56 compounds of Tl, Pb or Bi, HSE06 without spin–orbit coupling missed the measured gap by 0.5 eV on average, and was usually too wide."}, "notes": ["HSE06's band edges were sought on its k-mesh, at points where the ground state's bands lie at or near their edges, and where its own levels pointed to a narrower gap. So a place that symmetry doesn't fix is usually taken from those bands, and is only rough.", "The change that spin–orbit coupling makes to the gap is from HSE06 made self-consistent with it.", "In our tests on 16 gaps under 4 eV, HSE06 with the coupling was 0.2 eV narrower than measured on average, and it can be 1 eV narrower in an ionic crystal.", "Coordinates of k are in the reciprocal axes of the conventional cell.", "The remaining notes are on the crystal's structure and ground state.", "r²SCAN binds monovalent Cu in oxides too weakly against divalent Cu and the metal, by about 0.1 eV for each Cu atom in our test against measurement. So it makes Cu₂O unstable against CuO and Cu, though the real one is stable.", "The ground state's two gaps alone don't show whether spin–orbit coupling has inverted the bands."], "values": {"band_gap_eV": 1.4, "gap_type": "indirect, but nearly direct", "valence_top_at": "near k = (0.14, 0.14, 0)", "conduction_bottom_at": "Z", "least_direct_gap_eV": 1.42, "least_direct_gap_at": "Z", "band_gap_with_spin_orbit_eV": 1.08, "gap_type_with_spin_orbit": "direct, or nearly so", "least_direct_gap_with_spin_orbit_eV": 1.08}, "structure": {"cell": {"a": 3.89, "c": 8.886}, "sites": [["Y", "1a", 0, 0, 0], ["Bi", "1b", 0.5, 0.5, 0.2677], ["Cu", "2c", 0.5, 0, 0.6434], ["O", "2c", 0.5, 0, 0.13], ["Se", "1a", 0, 0, 0.47], ["Se", "1b", 0.5, 0.5, 0.8236]], "relaxed_in": "r²SCAN", "starting_structure": "a calculated one from the Open Quantum Materials Database"}, "ground_state": {"method": "r²SCAN", "program": "dft", "energy_above_hull_meV_per_atom": 60, "band_gap_eV": 0.81, "band_gap_with_spin_orbit_eV": 0.56, "magnetic_order": "none"}, "run_times": {"this_property": ["HSE06 single point with band energies, 2 runs (8 atoms, 147 k-points): 33 s (bands at 1 k-point) and 36 s (bands at 5 k-points) on 16 vCPUs (AMD EPYC).", "HSE06+SOC single point with band energies (8 atoms, 147 k-points, bands at 2 k-points): 4.9 min on 16 vCPUs (AMD EPYC).", "Together these used 97 vCPU-minutes."]}}